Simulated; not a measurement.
{"formula": "Mg4Zr5", "space_group": "I4/mmm", "property": "plasma frequency and Fermi velocity", "method": {"name": "r²SCAN", "program": "The DFT code and BoltzTraP2 26.3.1", "known_error": "In our tests on 28 metals, its plasma frequencies missed the measured ones by 13% in the median and were mostly too high, most of all in the magnets Fe and FeSn, at 1.7 and 2.6 times the measured."}, "notes": ["BoltzTraP2 interpolated the bands from 896 irreducible k-points. The sums over the Fermi surface are at 300 K, without spin–orbit coupling. The plasma frequency is Drude's, unscreened. All electrons are taken to have one mean free path λ, which isn't calculated. Correlations that make electrons heavier are left out.", "These are the figures of the magnetic order that is given, and can change much with that order."], "caution": "The crystal's structure or ground state is in some doubt; see the notes after the results.", "values": {"plasma_frequency_eV": 2.32, "rms_fermi_velocity_1e5_m_per_s": 2.44, "resistivity_times_mean_free_path_1e-16_ohm_m2": 24.0, "lowest_plasma_frequency_eV": 2.12, "highest_plasma_frequency_eV": 2.68, "resistivity_times_mean_free_path_along_best_axis_1e-16_ohm_m2": 18.6, "resistivity_times_mean_free_path_along_worst_axis_1e-16_ohm_m2": 28.0}, "structure": {"cell": {"a": 9.495, "c": 4.508}, "sites": [["Mg", "8i", 0.3359, 0, 0], ["Zr", "2a", 0, 0, 0], ["Zr", "8h", 0.3374, 0.3374, 0]], "relaxed_in": "r²SCAN", "starting_structure": "a calculated one from the Alexandria database"}, "ground_state": {"method": "r²SCAN", "program": "dft", "energy_above_hull_meV_per_atom": 67, "magnetic_order": "antiferromagnetic"}, "notes_on_the_results": {"notes": ["The plasma frequency is 2.12 eV in the ab plane and 2.68 along c, with a root mean square of 2.32. On their own k-mesh, these sums have 0.78 states per eV and atom at the Fermi level.", "The resistivity times λ is 28.0 × 10⁻¹⁶ Ω m² in the ab plane and 18.6 along c, with a harmonic mean of 24.0.", "The remaining notes are on the crystal's structure and ground state.", "DFT often gives a metal weak moments that the real one lacks, so this one's may not be real."]}, "run_times": {"this_property": ["r²SCAN single point with band energies, 10 runs (18 atoms, 324 k-points, spin-polarised): from 38 s (bands at 30 k-points) to 98 s (bands at 448 k-points) on 16 vCPUs (AMD EPYC), summing to 13 min.", "BoltzTraP2, band interpolation and Boltzmann transport, 5 runs (18 atoms): from 3 s (24 bands, 30 irreducible k-points) to 12 s (26 bands, 896 irreducible k-points) on 4 vCPUs, summing to 28 s.", "Together these used 3.5 vCPU-hours."]}}